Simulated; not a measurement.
{"material": "amorphous Si₆₅H₁₉N₁₆ at 2.004 g/cm³", "family": "covalent amorphous films", "design": {"base": "Si", "second": "H", "second_percent": 19, "third": "N", "third_percent": 16, "fourth": null, "fourth_percent": 0, "packing": 84}, "nominal_atomic_percent": {"H": 19.0, "N": 16.0, "Si": 65.0}, "method": "One cell of this glass, which learned potentials quenched from the melt and DFT then relaxed. One cell's values scatter about the glass's. Springs hindered gas molecules from forming while it was hot, and where there is Si they also hinder any O from bonding to C or H. The density is an input. So fast a quench leaves far more dangling bonds than a real film has, and the composition may really crystallise or unmix. VASP then calculated the cells in r²SCAN+rVV10 at one k-point, without spin. A learned potential proposes how the ions follow a strain or a field, and directions in which it slides are pinned. That can leave one cell's modulus a fifth too high. The moduli are Voigt's averages, an upper bound. Neighbours are counted within 0.4 Å of the sum of their covalent radii but not across four-membered rings, and their means are over the atoms other than hydrogen. The mean bond length averages each kind of bond's median, and leaves out bonds to hydrogen. The formation energy is from the elements' crystals and molecules, with no correction. The electrons' responses are plain r²SCAN's. The spectrum is of independent electrons on a finer mesh, with the empty bands raised by HSE06's shift. The index is at 633 nm, from ε∞ in a finite field, with that spectrum's dispersion.", "check_against_measurements": {"summary": "Against measurements on deposited films, at their measured densities, this method's mean error, and its root-mean-square error in a change, were: Young's modulus 15% high and 31% (9 cases, and 4 with no value); index 31% high and 76% (10 cases, and 7 with no value); dielectric constant κ 4% low and 23% (13 cases, and 1 with no value). Over amorphous materials of all sorts, they were 1% high and 2% for 50 bond lengths, and 1% high and 13% for 53 coordination numbers. The index did no better than predicting no change. No formation energy or thermal conductivity was compared.", "properties": {"Young's modulus": {"bar": "missed, with an error in a change of 31%, against a bar of 22% and 143% for predicting no change", "least_change_taken_as_resolved": "37%"}, "dielectric constant κ": {"bar": "missed, with an error in a change of 23%, against a bar of 15% and 40% for predicting no change", "least_change_taken_as_resolved": "27%"}, "mean bond length": {"bar": "missed, with an error in a change of 2.7% among films, against a bar of 2% and 22% for predicting no change", "least_change_taken_as_resolved": "4%"}, "mean coordination number": {"bar": "missed, with an error in a change of 13% (15% among films), against a bar of 10% and 69% for predicting no change", "least_change_taken_as_resolved": "17%"}}, "failed": {"refractive index": "an error in a change of 76%, against a bar of 3.5% and 18% for predicting no change"}}, "atoms_in_the_cell": {"H": 21, "N": 19, "Si": 74}, "density_g_per_cm3": 2.004, "youngs_modulus_gpa": 83.278, "mean_coordination": 3.753, "mean_bond_length_angstrom": 2.181, "formation_energy_ev_per_atom": -0.059, "pressure_gpa": -3.552, "static_dielectric_constant": 11.117, "refractive_index": 3.324, "bulk_modulus_gpa": 45.24, "shear_modulus_gpa": 34.897, "electronic_dielectric_constant": 9.053, "hse06_gap_between_levels_at_gamma_ev": 1.149, "failures": [], "structure_from_the_learned_potential": {"cubic_cell_side_angstrom": 12.515, "positions_angstrom": {"H": [[12.194, 10.672, 3.289], [12.421, 0.87, 11.813], [0.099, 8.201, 2.661], [11.715, 11.591, 5.582], [0.998, 1.852, 3.395], [8.851, 5.683, 3.536], [0.968, 4.437, 3.87], [1.416, 10.568, 12.193], [9.645, 7.57, 2.271], [4.226, 7.606, 3.698], [10.095, 1.169, 5.791], [2.176, 3.235, 2.222], [10.901, 6.687, 0.433], [1.272, 9.891, 6.277], [11.51, 5.571, 4.578], [1.444, 7.769, 5.196], [2.981, 11.408, 4.26], [0.836, 12.325, 7.158], [1.405, 5.378, 1.052], [2.216, 9.312, 2.553], [5.676, 5.119, 2.138]], "N": [[8.473, 2.044, 3.882], [1.677, 9.237, 8.788], [11.858, 2.269, 1.36], [1.922, 12.513, 10.218], [7.814, 0.574, 6.148], [8.926, 3.104, 1.196], [5.619, 11.709, 10.118], [11.476, 9.958, 7.524], [3.246, 0.981, 7.849], [6.893, 3.249, 6.006], [11.144, 2.942, 4.174], [1.004, 11.771, 8.001], [11.129, 0.564, 3.426], [10.714, 11.218, 1.172], [4.253, 9.132, 9.995], [4.068, 9.043, 7.063], [0.516, 3.381, 11.37], [2.087, 1.567, 0.278], [9.204, 4.739, 3.631]], "Si": [[8.334, 3.473, 2.818], [8.268, 5.272, 10.796], [8.171, 3.197, 12.065], [2.08, 6.563, 5.818], [7.656, 3.409, 7.577], [10.527, 4.48, 4.714], [1.286, 8.135, 10.166], [3.394, 9.72, 8.564], [6.693, 5.132, 8.95], [8.332, 8.479, 8.132], [4.797, 0.692, 7.127], [4.882, 1.304, 4.904], [8.468, 11.481, 5.731], [11.698, 3.36, 10.18], [3.943, 11.402, 0.614], [0.322, 0.208, 9.509], [2.324, 2.511, 7.374], [2.677, 12.071, 8.695], [2.334, 5.006, 4.028], [12.095, 1.976, 3.054], [9.903, 7.734, 0.813], [5.195, 1.986, 1.856], [3.092, 2.677, 1.202], [7.769, 8.956, 10.373], [10.193, 1.963, 0.815], [5.663, 9.999, 10.644], [0.681, 10.048, 7.617], [0.697, 9.261, 12.255], [9.978, 1.914, 11.045], [6.057, 3.897, 2.911], [3.621, 7.503, 10.529], [4.352, 5.922, 8.866], [4.457, 11.543, 4.459], [7.091, 10.22, 7.094], [0.723, 5.641, 7.503], [9.87, 10.111, 10.586], [11.994, 6.974, 9.06], [2.442, 4.502, 8.648], [10.079, 1.575, 4.382], [3.491, 3.223, 5.281], [8.098, 1.084, 7.829], [10.973, 11.414, 2.905], [5.665, 4.231, 5.233], [8.822, 10.743, 3.524], [1.349, 8.322, 1.852], [4.975, 0.279, 11.426], [0.437, 2.052, 0.008], [4.073, 4.122, 12.119], [7.214, 1.798, 5.091], [10.405, 5.23, 9.442], [6.019, 7.634, 1.192], [5.71, 9.857, 0.494], [4.109, 7.256, 6.877], [7.906, 7.282, 12.116], [12.435, 2.153, 8.28], [7.818, 6.386, 7.243], [10.429, 0.699, 7.989], [6.035, 6.502, 5.677], [5.888, 2.417, 12.122], [7.369, 11.131, 1.724], [10.579, 12.313, 10.117], [9.299, 12.28, 1.178], [10.928, 9.788, 0.15], [10.71, 11.324, 6.651], [4.173, 6.449, 0.203], [2.796, 1.199, 11.155], [9.589, 4.746, 7.128], [2.389, 6.215, 1.804], [5.192, 9.663, 5.784], [5.353, 12.183, 2.32], [6.361, 12.064, 8.536], [10.616, 8.9, 8.62], [5.672, 7.973, 3.886], [2.202, 3.478, 10.714]]}}, "structure_relaxed_by_dft": {"cubic_cell_side_angstrom": 12.515, "positions_angstrom": {"H": [[12.255, 10.677, 3.315], [12.413, 0.837, 11.837], [0.026, 8.201, 2.611], [11.75, 11.6, 5.596], [1.038, 1.889, 3.418], [8.888, 5.7, 3.508], [0.943, 4.473, 3.829], [1.439, 10.568, 12.182], [9.699, 7.6, 2.264], [4.173, 7.6, 3.696], [10.092, 1.117, 5.778], [2.142, 3.252, 2.224], [10.942, 6.704, 0.412], [1.269, 9.891, 6.244], [11.529, 5.572, 4.63], [1.467, 7.774, 5.214], [2.973, 11.431, 4.36], [0.835, 12.323, 7.15], [1.379, 5.362, 1.055], [2.152, 9.32, 2.53], [5.704, 5.153, 2.118]], "N": [[8.484, 2.067, 3.899], [1.68, 9.218, 8.761], [11.861, 2.273, 1.378], [1.948, 0.024, 10.18], [7.803, 0.57, 6.162], [8.924, 3.118, 1.197], [5.628, 11.697, 10.148], [11.471, 9.95, 7.516], [3.254, 0.927, 7.78], [6.898, 3.255, 6.014], [11.141, 2.936, 4.189], [1.004, 11.759, 7.989], [11.17, 0.568, 3.432], [10.74, 11.239, 1.178], [4.251, 9.116, 9.972], [4.077, 9.034, 7.042], [0.511, 3.347, 11.343], [2.08, 1.575, 0.27], [9.225, 4.75, 3.63]], "Si": [[8.339, 3.491, 2.822], [8.265, 5.295, 10.805], [8.156, 3.21, 12.07], [2.055, 6.554, 5.853], [7.674, 3.423, 7.585], [10.535, 4.48, 4.736], [1.279, 8.123, 10.155], [3.4, 9.697, 8.541], [6.691, 5.147, 8.938], [8.344, 8.449, 8.145], [4.833, 0.71, 7.095], [4.916, 1.341, 4.856], [8.472, 11.479, 5.738], [11.682, 3.355, 10.168], [3.914, 11.418, 0.705], [0.33, 0.205, 9.501], [2.315, 2.468, 7.345], [2.685, 12.046, 8.672], [2.316, 5.036, 4.019], [12.126, 1.991, 3.078], [9.942, 7.751, 0.8], [5.177, 2.013, 1.875], [3.068, 2.691, 1.216], [7.766, 8.957, 10.379], [10.191, 1.943, 0.846], [5.661, 9.975, 10.652], [0.678, 10.031, 7.589], [0.691, 9.273, 12.231], [9.989, 1.904, 11.068], [6.052, 3.942, 2.921], [3.61, 7.492, 10.531], [4.333, 5.899, 8.864], [4.456, 11.562, 4.516], [7.113, 10.196, 7.12], [0.61, 5.488, 7.412], [9.873, 10.111, 10.578], [12.03, 6.943, 9.03], [2.405, 4.495, 8.63], [10.085, 1.558, 4.377], [3.478, 3.216, 5.242], [8.096, 1.095, 7.842], [11.022, 11.405, 2.928], [5.647, 4.234, 5.261], [8.848, 10.831, 3.517], [1.299, 8.31, 1.836], [4.976, 0.267, 11.474], [0.42, 2.039, 0.011], [4.046, 4.14, 12.137], [7.226, 1.804, 5.098], [10.4, 5.243, 9.462], [5.982, 7.682, 1.176], [5.66, 9.883, 0.479], [4.094, 7.221, 6.875], [7.923, 7.299, 12.141], [12.416, 2.166, 8.255], [7.832, 6.378, 7.221], [10.452, 0.713, 7.974], [6.038, 6.497, 5.675], [5.876, 2.42, 12.125], [7.351, 11.111, 1.694], [10.583, 12.318, 10.114], [9.299, 12.275, 1.285], [10.93, 9.819, 0.145], [10.721, 11.326, 6.644], [4.147, 6.462, 0.215], [2.807, 1.202, 11.162], [9.627, 4.739, 7.135], [2.363, 6.212, 1.802], [5.228, 9.66, 5.797], [5.376, 12.216, 2.366], [6.354, 12.04, 8.56], [10.633, 8.876, 8.624], [5.631, 7.953, 3.869], [2.211, 3.474, 10.704]]}}, "run_times": ["melt and quenches on learned NEPs in LAMMPS, and an anneal on PET-MAD-S 1.6, 6 runs (114 to 115 atoms): 2,601 to 4,213 s each on 4 vCPUs (AMD EPYC, Intel Xeon).", "r²SCAN+rVV10 relaxation in VASP, 6 runs (114 to 115 atoms): 444 to 1,184 s each on 16 vCPUs (AMD EPYC).", "r²SCAN response to a field in VASP, 4 runs (114 to 115 atoms): 1,097 to 3,749 s each on 16 vCPUs (AMD EPYC, Intel Xeon).", "r²SCAN+rVV10 force constants in VASP, 4 runs (114 to 115 atoms): 570 to 908 s each on 16 vCPUs (AMD EPYC, Intel Xeon).", "r²SCAN+rVV10 elastic constants in VASP, 6 runs (114 to 115 atoms): 791 to 2,000 s each on 16 vCPUs (AMD EPYC, Intel Xeon).", "HSE06 levels in VASP, 4 runs (114 to 115 atoms): 86 to 175 s each on 16 vCPUs (AMD EPYC).", "r²SCAN optical spectrum in VASP, 4 runs (114 to 115 atoms): 422 to 1,079 s each on 16 vCPUs (AMD EPYC, Intel Xeon)."]}